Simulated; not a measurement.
{"formula": "CrV3Se6", "space_group": "R3", "property": "magnetic ground state among collinear orders", "method": {"name": "r²SCAN", "program": "dft", "known_error": "On metals of V to Ni other than oxides and halides in our tests, it told rightly whether a magnet has a net moment or is an antiferromagnet in 82 of 96, made strong magnets' net moments 14% too large on average, and gave moments to 13 of 22 that have no magnetic order. Its competing phases and elements may have used any of our builds. Put on one zero, their energies agreed within 0.13 meV per atom in nine of ten, but about one magnetic run in fifty ended in another state."}, "notes": ["The moments are spins alone, and a site's is that within a sphere whose radius is about 0.4 of its atom's shortest bond.", "A label such as V1 counts that element's sites, in the structure's order.", "The polarisation is averaged over about 0.1 eV.", "Moments that are too large can reverse the polarisation's sign, as they do in iron.", "Without a U, r²SCAN can turn an insulating sulfide or selenide with moments into a metal, as r²SCAN did GaV₄S₈ in our tests, though most such metals had no gap in HSE06 either.", "r²SCAN can give a metal moments that are too large, or that the real one lacks, and can choose the wrong order."], "caution": "Some of these results are doubtful; see the notes after them.", "structure": {"cell": {"a": 6.403, "c": 17.006}, "sites": [["Cr", "3a", 0, 0, 0], ["V", "3a", 0, 0, 0.18], ["V", "3a", 0, 0, 0.5029], ["V", "3a", 0, 0, 0.6815], ["Se", "9b", 0.0133, 0.3439, 0.2608], ["Se", "9b", 0.0132, 0.6685, 0.7601]], "relaxed_in": "r²SCAN", "starting_structure": "a calculated one from the Alexandria database"}, "values": {"magnetic_order": "ferromagnetic", "kind_of_order_is_decided_in_this_method": true, "net_moment_μB_per_formula_unit": 9.0, "magnetisation_T": 0.52, "site_moments_μB": {"Cr": 3.03, "V1": 1.91, "V2": 1.96, "V3": 1.94, "Se1": -0.15, "Se2": -0.16}, "spin_polarisation_at_fermi_level_percent": 100, "list_of_orders": [{"order": "parallel spins", "energy_meV_per_magnetic_atom": 0}, {"order": "Cr opposed to V (spins opposed in none of the V2–V3 pairs at 3.04 Å, all of the Cr–V1 pairs at 3.06 Å, none of the V1–V2 pairs at 3.70 Å, all of the Cr–V2 pairs at 4.63 Å, none of the V1–V3 pairs at 4.64 Å and none at 4.67 Å)", "energy_meV_per_magnetic_atom": 39}, {"order": "spins opposed in none of the V2–V3 pairs at 3.04 Å, none of the Cr–V1 pairs at 3.06 Å, 2/3 of the V1–V2 pairs at 3.70 Å, 1/3 of the Cr–V2 pairs at 4.63 Å, 1/3 of the V1–V3 pairs at 4.64 Å and 2/3 at 4.67 Å", "energy_meV_per_magnetic_atom": 45}, {"order": "spins opposed in all of the V2–V3 pairs at 3.04 Å, none of the Cr–V1 pairs at 3.06 Å, all of the V1–V2 pairs at 3.70 Å, all of the Cr–V2 pairs at 4.63 Å, none of the V1–V3 pairs at 4.64 Å and none at 4.67 Å", "energy_meV_per_magnetic_atom": 63}]}, "ground_state": {"method": "r²SCAN", "program": "dft", "energy_above_hull_meV_per_atom": 53}, "notes_on_the_results": {"notes": ["By their coarse meshes of k-points, the list's energies can be several meV off.", "This is the lowest state found from 32 collinear starts. The list's distances and energies, per Cr or V atom, are from rougher runs with fewer k-points, on the structure relaxed from parallel spins. With the two compared states relaxed and with the full k-points, the best other state lies 29 meV per Cr or V atom higher. The list leaves out further states, from +49 up.", "The V ions lie on a symmetry axis and, by a rough count from the net moment, may have their d level partly filled, and no run started from a Jahn–Teller distortion that alternates from ion to ion. So r²SCAN could have missed a gap that needs such a distortion, or an order of the orbitals or charges.", "The minority spin has a gap of 0.99 eV, with the Fermi level within 0.05 eV of its lower edge."]}}